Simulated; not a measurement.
{"formula": "Cs2Li2TiSe4", "space_group": "C222", "property": "effective masses", "method": {"name": "r²SCAN+rVV10 without spin–orbit coupling or phonons, as the bare bands' conductivity masses, averaged over each edge's carriers at 300 K", "program": "The DFT code and BoltzTraP2 26.3.1", "known_error": "In our tests against HSE06 with spin–orbit coupling, r²SCAN's mean masses were 8% off for the electrons of 12 semiconductors and 13% off for the holes of nine, which were mostly too light."}, "notes": ["A carrier's mass is the harmonic mean over directions.", "The distance to the next band is the least at one k-point, among the states within 0.1 eV of the edge.", "Coordinates of k are in the reciprocal axes of the conventional cell.", "The remaining notes are on the crystal's structure and ground state.", "The gap in r²SCAN+rVV10 is typically 20 to 30% too narrow, by our tests."], "structure": {"cell": {"a": 6.212, "b": 13.933, "c": 6.195}, "sites": [["Cs", "4k", 0.25, 0.25, 0.2701], ["Li", "2a", 0, 0, 0], ["Li", "2c", 0.5, 0, 0.5], ["Ti", "2b", 0, 0.5, 0], ["Se", "8l", 0.2263, 0.4042, 0.7754]], "relaxed_in": "r²SCAN+rVV10", "starting_structure": "a calculated one, made by putting other elements into a structure from the Materials Project or the Crystallography Open Database and relaxing it with the learned potential PET-OMat"}, "values": {"electron_mass_mₑ": 1.9, "electron_masses_by_direction_mₑ": {"along a": 1.3, "along c": 1.7, "along b": 5.9}, "electron_density_of_states_mass_mₑ": 2.4, "effective_density_of_conduction_states_at_300_K_per_cm3": 9.5e+19, "conduction_bottom_at": "Γ", "distance_to_the_next_conduction_band_eV": 0.05, "hole_mass_mₑ": 1.1, "hole_masses_by_direction_mₑ": {"along c": 0.94, "along b": 0.97, "along a": 1.5}, "hole_density_of_states_mass_mₑ": 1.1, "effective_density_of_valence_states_at_300_K_per_cm3": 2.7e+19, "valence_top_at": "zone-boundary point k = (0, 0, 0.5)", "distance_to_the_next_valence_band_eV": 0.61}, "ground_state": {"method": "r²SCAN+rVV10", "program": "dft", "energy_above_hull_meV_per_atom": 0, "magnetic_order": "none"}, "run_times": {"this_property": ["r²SCAN+rVV10 single point with band energies, 2 runs (9 atoms, 36 k-points): 10 s (bands at 42 k-points) and 23 s (bands at 33 k-points) on 4 vCPUs.", "r²SCAN+rVV10 single point with band energies, 4 runs (9 atoms, 36 k-points): from 10 s (bands at 242 k-points) to 18 s (bands at 320 k-points) on 16 vCPUs (AMD EPYC), summing to 54 s.", "BoltzTraP2, band interpolation and Boltzmann transport (9 atoms, 5 bands, 539 irreducible k-points): 15 s on 4 vCPUs (AMD EPYC).", "Together these used 18 vCPU-minutes."]}}